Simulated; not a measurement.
{"series": "dissociative adsorption, as the site's atoms change (reaction: SiH₄(g) → SiH₃* + H*; crystal: Ge; face: (001)-2×1; cover of the other sites: none; site: neighbouring atoms of two dimers in one row)", "what_changes": "the site's atoms", "about": "These values are gathered from the members' own records, and the series may have further members that aren't given here. A pair of members is compared in the methods that have both. The methods disagree on it if two put it in opposite orders, each by more than any stated margin, and it's otherwise too close to tell if one is within that margin. Signs are counted likewise. A percentage is null where the mean size is within the margin. Agreement between methods doesn't show that they're right.", "quantities": [{"quantity": "the barrier from the lowest earlier minimum on the surface to the saddle, in eV", "methods_and_checks": ["Plane-wave PAW DFT on slabs in the DFT code, with no zero-point terms. A learned potential proposed the structures, r²SCAN+rVV10 converged them, and any other method is a single point on those. This sort of step missed our check against measurements. Against 3 measured activation energies of hydrides' and HCl's sticking on Si(001) and Ge(001), with zero-point terms added and the lowest of our mechanisms for each, r²SCAN+rVV10 was off by 0.33 eV on average (98% of their mean size), and too low in each. On the same structures the error was 0.26 eV (77%) in HSE06-D3(BJ), 0.21 eV (62%) in rev-vdW-DF2, 0.19 eV (57%) in RPBE. An apparent activation energy of sticking is only a rough measure of the saddle's energy from the gas. RPBE has no dispersion term, so can put a state that dispersion binds, as it does a large adsorbed molecule, far too high. The methods' agreement is therefore also counted without it."], "members": [{"member": "at neighbouring atoms of two dimers in one row (bare Ge and bare Ge)", "note": "Its own record lists a doubt.", "r²SCAN+rVV10": 0.61, "HSE06-D3(BJ)": 0.73, "rev-vdW-DF2": 0.62, "RPBE": 0.48}, {"member": "at neighbouring atoms of two dimers in one row (bare Ge and bare Sn)", "r²SCAN+rVV10": 0.72, "HSE06-D3(BJ)": 0.86, "rev-vdW-DF2": 0.74, "RPBE": 0.6}], "agreement": {"margin": 0.03, "all methods but RPBE": {"on_each_member's_sign": {"agree": 2, "disagree": 0}, "on_each_pair's_order": {"agree": 1, "disagree": 0}}, "all methods": {"on_each_member's_sign": {"agree": 2, "disagree": 0}, "on_each_pair's_order": {"agree": 1, "disagree": 0}}, "HSE06-D3(BJ) against r²SCAN+rVV10": {"on_each_member's_sign": {"agree": 2, "disagree": 0}, "on_each_pair's_order": {"agree": 1, "disagree": 0}, "mean_difference": 0.13, "mean_absolute_difference_as_percent_of_the_mean_size": 19.5, "mean_absolute_difference_in_changes_between_members_as_percent_of_their_mean_size": 18.2}, "rev-vdW-DF2 against r²SCAN+rVV10": {"on_each_member's_sign": {"agree": 2, "disagree": 0}, "on_each_pair's_order": {"agree": 1, "disagree": 0}, "mean_difference": 0.015, "mean_absolute_difference_as_percent_of_the_mean_size": 2.3, "mean_absolute_difference_in_changes_between_members_as_percent_of_their_mean_size": 9.1}, "RPBE against r²SCAN+rVV10": {"on_each_member's_sign": {"agree": 2, "disagree": 0}, "on_each_pair's_order": {"agree": 1, "disagree": 0}, "mean_difference": -0.125, "mean_absolute_difference_as_percent_of_the_mean_size": 18.8, "mean_absolute_difference_in_changes_between_members_as_percent_of_their_mean_size": 9.1}}}, {"quantity": "the largest rise on the whole way from the reactants to the products, any desorption included, in eV", "methods_and_checks": ["Plane-wave PAW DFT on slabs in the DFT code, with no zero-point terms. A learned potential proposed the structures, r²SCAN+rVV10 converged them, and any other method is a single point on those. This sort of step missed our check against measurements. Against 3 measured activation energies of hydrides' and HCl's sticking on Si(001) and Ge(001), with zero-point terms added and the lowest of our mechanisms for each, r²SCAN+rVV10 was off by 0.33 eV on average (98% of their mean size), and too low in each. On the same structures the error was 0.26 eV (77%) in HSE06-D3(BJ), 0.21 eV (62%) in rev-vdW-DF2, 0.19 eV (57%) in RPBE. An apparent activation energy of sticking is only a rough measure of the saddle's energy from the gas. RPBE has no dispersion term, so can put a state that dispersion binds, as it does a large adsorbed molecule, far too high. The methods' agreement is therefore also counted without it."], "members": [{"member": "at neighbouring atoms of two dimers in one row (bare Ge and bare Ge)", "note": "Its own record lists a doubt.", "r²SCAN+rVV10": 0.61, "HSE06-D3(BJ)": 0.73, "rev-vdW-DF2": 0.62, "RPBE": 0.7}, {"member": "at neighbouring atoms of two dimers in one row (bare Ge and bare Sn)", "r²SCAN+rVV10": 0.72, "HSE06-D3(BJ)": 0.86, "rev-vdW-DF2": 0.74, "RPBE": 0.84}], "agreement": {"margin": 0.03, "all methods but RPBE": {"on_each_member's_sign": {"agree": 2, "disagree": 0}, "on_each_pair's_order": {"agree": 1, "disagree": 0}}, "all methods": {"on_each_member's_sign": {"agree": 2, "disagree": 0}, "on_each_pair's_order": {"agree": 1, "disagree": 0}}, "HSE06-D3(BJ) against r²SCAN+rVV10": {"on_each_member's_sign": {"agree": 2, "disagree": 0}, "on_each_pair's_order": {"agree": 1, "disagree": 0}, "mean_difference": 0.13, "mean_absolute_difference_as_percent_of_the_mean_size": 19.5, "mean_absolute_difference_in_changes_between_members_as_percent_of_their_mean_size": 18.2}, "rev-vdW-DF2 against r²SCAN+rVV10": {"on_each_member's_sign": {"agree": 2, "disagree": 0}, "on_each_pair's_order": {"agree": 1, "disagree": 0}, "mean_difference": 0.015, "mean_absolute_difference_as_percent_of_the_mean_size": 2.3, "mean_absolute_difference_in_changes_between_members_as_percent_of_their_mean_size": 9.1}, "RPBE against r²SCAN+rVV10": {"on_each_member's_sign": {"agree": 2, "disagree": 0}, "on_each_pair's_order": {"agree": 1, "disagree": 0}, "mean_difference": 0.105, "mean_absolute_difference_as_percent_of_the_mean_size": 15.8, "mean_absolute_difference_in_changes_between_members_as_percent_of_their_mean_size": 27.3}}}, {"quantity": "the saddle's energy from the gas, in eV", "methods_and_checks": ["Plane-wave PAW DFT on slabs in the DFT code, with no zero-point terms. A learned potential proposed the structures, r²SCAN+rVV10 converged them, and any other method is a single point on those. This sort of step missed our check against measurements. Against 3 measured activation energies of hydrides' and HCl's sticking on Si(001) and Ge(001), with zero-point terms added and the lowest of our mechanisms for each, r²SCAN+rVV10 was off by 0.33 eV on average (98% of their mean size), and too low in each. On the same structures the error was 0.26 eV (77%) in HSE06-D3(BJ), 0.21 eV (62%) in rev-vdW-DF2, 0.19 eV (57%) in RPBE. An apparent activation energy of sticking is only a rough measure of the saddle's energy from the gas. RPBE has no dispersion term, so can put a state that dispersion binds, as it does a large adsorbed molecule, far too high. The methods' agreement is therefore also counted without it."], "members": [{"member": "at neighbouring atoms of two dimers in one row (bare Ge and bare Ge)", "note": "Its own record lists a doubt.", "r²SCAN+rVV10": 0.24, "HSE06-D3(BJ)": 0.25, "rev-vdW-DF2": 0.33, "RPBE": 0.7}, {"member": "at neighbouring atoms of two dimers in one row (bare Ge and bare Sn)", "r²SCAN+rVV10": 0.36, "HSE06-D3(BJ)": 0.38, "rev-vdW-DF2": 0.46, "RPBE": 0.84}], "agreement": {"margin": 0.03, "all methods but RPBE": {"on_each_member's_sign": {"agree": 2, "disagree": 0}, "on_each_pair's_order": {"agree": 1, "disagree": 0}}, "all methods": {"on_each_member's_sign": {"agree": 2, "disagree": 0}, "on_each_pair's_order": {"agree": 1, "disagree": 0}}, "HSE06-D3(BJ) against r²SCAN+rVV10": {"on_each_member's_sign": {"agree": 2, "disagree": 0}, "on_each_pair's_order": {"agree": 1, "disagree": 0}, "mean_difference": 0.015, "mean_absolute_difference_as_percent_of_the_mean_size": 5.0, "mean_absolute_difference_in_changes_between_members_as_percent_of_their_mean_size": 8.3}, "rev-vdW-DF2 against r²SCAN+rVV10": {"on_each_member's_sign": {"agree": 2, "disagree": 0}, "on_each_pair's_order": {"agree": 1, "disagree": 0}, "mean_difference": 0.095, "mean_absolute_difference_as_percent_of_the_mean_size": 31.7, "mean_absolute_difference_in_changes_between_members_as_percent_of_their_mean_size": 8.3}, "RPBE against r²SCAN+rVV10": {"on_each_member's_sign": {"agree": 2, "disagree": 0}, "on_each_pair's_order": {"agree": 1, "disagree": 0}, "mean_difference": 0.47, "mean_absolute_difference_as_percent_of_the_mean_size": 156.7, "mean_absolute_difference_in_changes_between_members_as_percent_of_their_mean_size": 16.7}}}, {"quantity": "the adsorption energy, in eV", "methods_and_checks": ["Plane-wave PAW DFT on slabs in the DFT code, with no zero-point terms. A learned potential proposed the structures, r²SCAN+rVV10 converged them, and any other method is a single point on those. This sort of step missed our check against measurements. Against 3 measured activation energies of hydrides' and HCl's sticking on Si(001) and Ge(001), with zero-point terms added and the lowest of our mechanisms for each, r²SCAN+rVV10 was off by 0.33 eV on average (98% of their mean size), and too low in each. On the same structures the error was 0.26 eV (77%) in HSE06-D3(BJ), 0.21 eV (62%) in rev-vdW-DF2, 0.19 eV (57%) in RPBE. An apparent activation energy of sticking is only a rough measure of the saddle's energy from the gas. RPBE has no dispersion term, so can put a state that dispersion binds, as it does a large adsorbed molecule, far too high. The methods' agreement is therefore also counted without it."], "members": [{"member": "at neighbouring atoms of two dimers in one row (bare Ge and bare Ge)", "note": "Its own record lists a doubt.", "r²SCAN+rVV10": -0.37, "HSE06-D3(BJ)": -0.48, "rev-vdW-DF2": -0.28, "RPBE": 0.22}, {"member": "at neighbouring atoms of two dimers in one row (bare Ge and bare Sn)", "r²SCAN+rVV10": -0.36, "HSE06-D3(BJ)": -0.48, "rev-vdW-DF2": -0.28, "RPBE": 0.24}], "agreement": {"margin": 0.03, "all methods but RPBE": {"on_each_member's_sign": {"agree": 2, "disagree": 0}, "on_each_pair's_order": {"agree": 0, "disagree": 0, "too_close_to_tell": 1}}, "all methods": {"on_each_member's_sign": {"agree": 0, "disagree": 2}, "on_each_pair's_order": {"agree": 0, "disagree": 0, "too_close_to_tell": 1}}, "HSE06-D3(BJ) against r²SCAN+rVV10": {"on_each_member's_sign": {"agree": 2, "disagree": 0}, "on_each_pair's_order": {"agree": 0, "disagree": 0, "too_close_to_tell": 1}, "mean_difference": -0.115, "mean_absolute_difference_as_percent_of_the_mean_size": 31.5, "mean_absolute_difference_in_changes_between_members_as_percent_of_their_mean_size": null}, "rev-vdW-DF2 against r²SCAN+rVV10": {"on_each_member's_sign": {"agree": 2, "disagree": 0}, "on_each_pair's_order": {"agree": 0, "disagree": 0, "too_close_to_tell": 1}, "mean_difference": 0.085, "mean_absolute_difference_as_percent_of_the_mean_size": 23.3, "mean_absolute_difference_in_changes_between_members_as_percent_of_their_mean_size": null}, "RPBE against r²SCAN+rVV10": {"on_each_member's_sign": {"agree": 0, "disagree": 2}, "on_each_pair's_order": {"agree": 0, "disagree": 0, "too_close_to_tell": 1}, "mean_difference": 0.595, "mean_absolute_difference_as_percent_of_the_mean_size": 163.0, "mean_absolute_difference_in_changes_between_members_as_percent_of_their_mean_size": null}}}, {"quantity": "the reaction energy, in eV", "methods_and_checks": ["Plane-wave PAW DFT on slabs in the DFT code, with no zero-point terms. A learned potential proposed the structures, r²SCAN+rVV10 converged them, and any other method is a single point on those. This sort of step missed our check against measurements. Against 3 measured activation energies of hydrides' and HCl's sticking on Si(001) and Ge(001), with zero-point terms added and the lowest of our mechanisms for each, r²SCAN+rVV10 was off by 0.33 eV on average (98% of their mean size), and too low in each. On the same structures the error was 0.26 eV (77%) in HSE06-D3(BJ), 0.21 eV (62%) in rev-vdW-DF2, 0.19 eV (57%) in RPBE. An apparent activation energy of sticking is only a rough measure of the saddle's energy from the gas. RPBE has no dispersion term, so can put a state that dispersion binds, as it does a large adsorbed molecule, far too high. The methods' agreement is therefore also counted without it."], "members": [{"member": "at neighbouring atoms of two dimers in one row (bare Ge and bare Ge)", "note": "Its own record lists a doubt.", "r²SCAN+rVV10": -1.32, "HSE06-D3(BJ)": -1.35, "rev-vdW-DF2": -0.98, "RPBE": -0.64}, {"member": "at neighbouring atoms of two dimers in one row (bare Ge and bare Sn)", "r²SCAN+rVV10": -0.95, "HSE06-D3(BJ)": -0.99, "rev-vdW-DF2": -0.62, "RPBE": -0.33}], "agreement": {"margin": 0.03, "all methods but RPBE": {"on_each_member's_sign": {"agree": 2, "disagree": 0}, "on_each_pair's_order": {"agree": 1, "disagree": 0}}, "all methods": {"on_each_member's_sign": {"agree": 2, "disagree": 0}, "on_each_pair's_order": {"agree": 1, "disagree": 0}}, "HSE06-D3(BJ) against r²SCAN+rVV10": {"on_each_member's_sign": {"agree": 2, "disagree": 0}, "on_each_pair's_order": {"agree": 1, "disagree": 0}, "mean_difference": -0.035, "mean_absolute_difference_as_percent_of_the_mean_size": 3.1, "mean_absolute_difference_in_changes_between_members_as_percent_of_their_mean_size": 2.7}, "rev-vdW-DF2 against r²SCAN+rVV10": {"on_each_member's_sign": {"agree": 2, "disagree": 0}, "on_each_pair's_order": {"agree": 1, "disagree": 0}, "mean_difference": 0.335, "mean_absolute_difference_as_percent_of_the_mean_size": 29.5, "mean_absolute_difference_in_changes_between_members_as_percent_of_their_mean_size": 2.7}, "RPBE against r²SCAN+rVV10": {"on_each_member's_sign": {"agree": 2, "disagree": 0}, "on_each_pair's_order": {"agree": 1, "disagree": 0}, "mean_difference": 0.65, "mean_absolute_difference_as_percent_of_the_mean_size": 57.3, "mean_absolute_difference_in_changes_between_members_as_percent_of_their_mean_size": 16.2}}}]}